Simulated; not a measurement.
{"formula": "ScNi3", "space_group": "Pm-3m", "property": "electric field gradients and quadrupole couplings", "method": {"name": "r²SCAN", "program": "our DFT code", "known_error": "In our tests on 74 crystals, none a known magnet or with a U, 83 quadrupole couplings lay typically 10% from the measured ones, but small ones can be far off, and in four salts with nearly degenerate d orbitals Fe's Mössbauer splittings were mostly 1.6 to 3 times too large."}, "notes": ["The gradients are for atoms at rest. Vzz is the tensor's principal value of largest size. A coupling is the size of eQVzz/h, for the isotope's tabulated quadrupole moment Q (Stone, IAEA, INDC(NDS)-0833, 2021).", "The gradient at Ni is less sure than the known error says. In our repeats of gradients over 0.3 × 10²¹ V/m² that passed our other checks, our DFT code's and VASP's sizes differed by over a quarter at 17 of 48 sites of Ni and 12 of 44 of Ir, against 4% of all others.", "The gradients are those of the magnetic state, whose order, uneven filling of the orbitals or slight distortion can give a site a gradient or an asymmetry that the structure's symmetry forbids. Where it makes a site's atoms differ, the largest is given. An NQR line leaves out the hyperfine field of that order, which would split it."], "caution": "The crystal's structure or ground state is in some doubt; see the notes after the results.", "values": {"sites": {"Sc": {"Vzz_1e21_V_per_m2": 0.0}, "Ni": {"Vzz_1e21_V_per_m2": -1.55, "asymmetry": 0.0, "Vzz_axis": "along ⟨100⟩", "isotope": "61Ni", "quadrupole_coupling_size_MHz": 6.09, "highest_NQR_line_MHz": 3.04}}}, "structure": {"cell": {"a": 3.673}, "sites": [["Sc", "1a", 0, 0, 0], ["Ni", "3c", 0, 0.5, 0.5]], "relaxed_in": "r²SCAN", "starting_structure": "a calculated one from the Materials Project"}, "ground_state": {"method": "r²SCAN", "program": "our DFT code", "energy_above_hull_meV_per_atom": 38, "magnetic_order": "ferromagnetic"}, "notes_on_the_results": {"notes": ["Among the atoms of Ni, Vzz lies along 3 different directions.", "By Löwdin's projections, Ni's d orbitals hold 8.87 electrons, and dxy + dx²−y² − (dxz + dyz)/2 − dz² is +0.06, with z along the axis of Vzz. These counts move charge from anions to cations, so they compare only between sites with like neighbours, and to about 0.03 electron. A positive imbalance makes Vzz more positive, but uneven p orbitals, which aren't counted, often outweigh it.", "The remaining notes are on the crystal's structure and ground state.", "The crystal lies 38 meV per atom above another structure of this formula, one built by analogy with a form of YNi₃, in space group R-3m.", "DFT often gives a metal weak moments that the real one lacks, so this one's may not be real."]}, "run_times": {"this_property": ["Our DFT code, r²SCAN single point with electric field gradients (4 atoms, 21,296 k-points, spin-polarised): 48 s on 16 vCPUs (Intel Xeon).", "Our DFT code, r²SCAN single point with electric field gradients (4 atoms, 8,788 k-points, spin-polarised): 2.0 min on 4 vCPUs (Intel Xeon).", "Our DFT code, r²SCAN single point (4 atoms, 4,394 k-points, spin-polarised): 83 s on 4 vCPUs (Intel Xeon).", "Together these used 27 vCPU-minutes."]}}